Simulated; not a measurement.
{"formula": "BaPd2Si2", "space_group": "Cmcm", "property": "surface energy and work function", "of": {"face": "(1 1 1)", "termination": "Si, with Pd at 0.36 Å beneath it as cut"}, "method": {"name": "r²SCAN on a slab", "program": "dft", "known_error": "In our r²SCAN tests, work functions were 0.2 eV too low on average and up to 0.7 (37 faces of 16 crystals), and five elements' mean surface energies within 21% of measurement; compounds' are untested."}, "notes": ["The surface stress is rough: in our test on one face of a metal, it went from 0.8 to 1.9 N/m with the mesh and the thickness.", "The cut breaks 7.3 Ba–Si (3.40 to 3.61 Å), 7.3 Pd–Si (2.40 to 2.45 Å), 5.4 Pd–Pd (2.84 to 2.89 Å), 3.6 Ba–Pd (3.41 Å) and 1.8 Si–Si (2.58 Å) bonds per nm², besides 7.3 Ba–Si (4.08 Å) contacts, for the two new faces together.", "The slab is bare and stoichiometric. A learned potential (PET-OMat) chose its cut and starting positions, from which r²SCAN relaxed it. A reconstruction may have been missed, and no other thickness was tried."], "caution": "The crystal's structure or ground state is in some doubt; see the notes after the results.", "values": {"surface_energy_J_per_m2": 1.13, "work_function_eV": 4.36, "tensile_surface_stress_averaged_over_directions_N_per_m": 0.2, "outer_atoms_move_out_from_slab_middle_A": {"Si": -0.12}}, "structure": {"cell": {"a": 6.993, "b": 5.623, "c": 11.488}, "sites": [["Ba", "4c", 0, 0.2072, 0.25], ["Pd", "8e", 0.2028, 0, 0], ["Si", "8f", 0, 0.3163, 0.5676]], "relaxed_in": "r²SCAN", "starting_structure": "a calculated one, made by putting other elements into a structure from the Materials Project or the Crystallography Open Database and relaxing it with the learned potential PET-OMat", "slab": {"atoms": 30, "thickness_A": 12.3, "surface_cell": {"a": 4.49, "b": 12.33, "gamma": 85.5}}}, "ground_state": {"method": "r²SCAN", "program": "dft", "energy_above_hull_meV_per_atom": 22, "magnetic_order": "none"}, "notes_on_the_results": {"notes": ["The remaining notes are on the crystal's structure and ground state.", "The crystal lies 22 meV per atom above another structure of this formula, one built by analogy with a form of BaPt₂Si₂, in space group C2/c."]}, "run_times": {"this_property": ["The learned potential PET-OMat, first guess at the structure, which DFT may not use (10 atoms): 9 s on 4 vCPUs (AMD EPYC).", "The learned potential PET-OMat, screening and relaxations of candidate slabs, 3 runs (at most 112 atoms): from 43 s (1 face) to 4.9 min (13 faces) on 16 vCPUs (Intel Xeon), summing to 6.5 min.", "r²SCAN relaxation in a fixed cell, 3 runs (cell with vacuum): from 28 s (20 atoms, 42 k-points, 5 steps) to 2.4 min (30 atoms, 27 k-points, 6 steps) on 16 vCPUs, summing to 3.5 min.", "r²SCAN single point, 6 runs: from 22 s (20 atoms, 80 k-points, cell with vacuum) to 1.8 min (10 atoms, 1,040 k-points) on 16 vCPUs, summing to 6.3 min.", "Together these used 4.3 vCPU-hours.", "These runs were for 3 cuts of its faces together."]}}